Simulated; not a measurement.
{"formula": "Rb2PmDySe4", "space_group": "P2/m", "property": "band gap", "method": {"name": "HSE06, without phonons or spin–orbit coupling", "program": "our DFT code", "known_error": "In our tests on six semiconductors with 4f electrons in the core, HSE06's gap was narrower than the measured one, mostly an edge of absorption, by 0.35 eV on average and by up to 0.6."}, "notes": ["Real 4f levels can lie within the gap, and absorb light below it.", "Coordinates of k are in the reciprocal axes of the conventional cell.", "The remaining notes are on the crystal's structure and ground state.", "Pm and Dy are calculated as trivalent, with their 4f electrons held in the core, so those moments and levels are left out. Their PAW files are pslibrary's, regenerated with an added f projector that was set by agreement with VASP."], "values": {"band_gap_eV": 2.65, "gap_type": "direct", "valence_top_at": "Γ", "conduction_bottom_at": "Γ", "least_direct_gap_eV": 2.65}, "structure": {"cell": {"a": 7.356, "b": 4.246, "c": 8.275, "beta": 107.22}, "sites": [["Rb", "1a", 0, 0, 0], ["Rb", "1e", 0.5, 0.5, 0], ["Pm", "1f", 0, 0.5, 0.5], ["Dy", "1g", 0.5, 0, 0.5], ["Se", "2m", 0.2399, 0, 0.7011], ["Se", "2n", 0.2731, 0.5, 0.3016]], "relaxed_in": "r²SCAN+rVV10", "starting_structure": "a calculated one from the Alexandria database"}, "ground_state": {"method": "r²SCAN+rVV10", "program": "our DFT code", "energy_above_hull_meV_per_atom": 3, "band_gap_eV": 2.18, "magnetic_order_without_4f_moments": "none"}, "notes_on_the_results": {"notes": ["The conduction bands are as low at the zone-boundary point k = (0.5, 0.5, −0.5), to within 0.01 eV."]}, "run_times": {"this_property": ["Our DFT code, HSE06 single point with band energies (8 atoms, 48 k-points, bands at 3 k-points): 2.4 min on 16 vCPUs (Intel Xeon)."]}}